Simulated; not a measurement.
{"formula": "MgNiSb", "space_group": "F-43m", "property": "pair of antisites", "of": {"defect": "Mg and Sb on each other's sites", "charge": 0}, "method": {"name": "r²SCAN supercell, relaxed in a fixed cell", "program": "dft", "known_error": "It wasn't checked against measurement; in our tests larger cells changed it by up to 0.52 eV, and may change it by more where the two atoms aren't neighbours or leave their sites."}, "notes": ["Two nearby atoms of unlike elements, from among Mg, Ni and Sb, were exchanged in a supercell of 48 atoms that repeats every 10.4 Å, and all atoms were relaxed in the fixed cell.", "The values leave out spin–orbit coupling."], "values": {"energy_to_exchange_two_nearby_atoms_eV": 2.07}, "structure": {"cell": {"a": 6.033}, "sites": [["Mg", "4a", 0, 0, 0], ["Ni", "4c", 0.25, 0.25, 0.25], ["Sb", "4b", 0.5, 0.5, 0.5]], "relaxed_in": "r²SCAN", "starting_structure": "a calculated one from the Materials Project"}, "ground_state": {"method": "r²SCAN", "program": "dft", "energy_above_hull_meV_per_atom": 0, "magnetic_order": "none"}, "notes_on_the_results": {"notes": ["The cheapest pair that stays exchanged is Mg–Sb (3.02 Å), whose exchange takes 2.07 eV.", "The mean distance to the atoms that were nearest to each site goes from 2.61 to 2.51 Å with Sb on Mg's site (4 Ni) and from 2.61 to 2.70 Å with Mg on Sb's site (4 Ni).", "The final run's finer k-points lowered the swap's energy by 0.22 eV, which is included. A learned potential (PET-OMat) gave DFT its first guesses, and found no other low minimum by pushing the atoms around this pair, leaving aside any in which it goes back. Also relaxed: Mg–Ni (5.00 Å), 0.50 eV higher. Mg–Ni (2.61 Å) and Ni–Sb (2.61 Å) don't count, since on relaxing one of the two atoms goes back to its own site. But the exchange of Mg–Ni (2.61 Å) then leaves another defect, with an atom of Ni 2.9 Å from the nearest Ni site. That takes only about 0.7 eV, on the relaxation's k-points and with no further check, so the crystal may disorder more easily than its swap suggests. A further pair was relaxed only with that potential, which puts Ni–Sb (5.00 Å) higher, though it can misrank them."]}, "run_times": {"this_property": ["The learned potential PET-OMat, relaxations of a supercell with an antisite pair, 2 runs (48 atoms): 23 s (2 defect positions) and 29 s (3 defect positions) on 16 vCPUs.", "r²SCAN relaxation in a fixed cell, 3 runs (48 atoms, 3×3×3 k-mesh): from 1.9 min (4 steps) to 4.2 min (16 steps) on 4 vCPUs (AMD EPYC), summing to 10 min.", "r²SCAN relaxation in a fixed cell, 2 runs (48 atoms, 3×3×3 k-mesh, 4 steps): 74 to 93 s each on 16 vCPUs (AMD EPYC).", "r²SCAN relaxation in a fixed cell (48 atoms, 3×3×3 k-mesh, 4 steps): 4 s on one H100 GPU.", "r²SCAN single point, 10 runs: from 4 s (3 atoms, 3,456 k-points) to 11 min (48 atoms, 3×3×3 k-mesh, spin-polarised) on 4 vCPUs, summing to 37 min.", "r²SCAN single point, 2 runs (48 atoms): 1.8 min (3×3×3 k-mesh, spin-polarised) and 3.6 min (6×6×6 k-mesh) on 16 vCPUs (AMD EPYC).", "Together these used 5.5 vCPU-hours and 4 s of an H100.", "Its runs, timed or not, include those on the perfect crystal."]}}